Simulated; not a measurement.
{"series": "recombinative desorption, as the site's atoms change (reaction: H* + H* → H₂(g); crystal: Si; face: (001)-2×1 with rebonded SB steps; cover of the other sites: Cl; site: two neighbouring rebonded atoms at a step's foot)", "what_changes": "the site's atoms", "about": "These values are gathered from the members' own records, and the series may have further members that aren't given here. A pair of members is compared in the methods that have both. The methods disagree on it if two put it in opposite orders, each by more than any stated margin, and it's otherwise too close to tell if one is within that margin. Signs are counted likewise. A percentage is null where the mean size is within the margin. Agreement between methods doesn't show that they're right.", "quantities": [{"quantity": "the barrier from the lowest earlier minimum on the surface to the saddle, in eV", "methods_and_checks": ["Plane-wave PAW DFT on slabs in the DFT code, with no zero-point terms. A learned potential proposed the structures, r²SCAN+rVV10 converged them, and any other method is a single point on those. This sort of step missed our check against measurements. Against 6 measured barriers to the desorption of H₂ from Si, Ge and diamond, and of HCl and HBr from Ge, with zero-point terms added and the lowest of our mechanisms for each, r²SCAN+rVV10 was off by 0.33 eV on average (15% of their mean size), and too high in 4. On the same structures the error was 0.34 eV (15%) in HSE06-D3(BJ), 0.43 eV (19%) in rev-vdW-DF2, 0.49 eV (21%) in RPBE. Of 8 differences over 0.3 eV between those cases, r²SCAN+rVV10 had the right sign in 8, and was off by 0.63 eV (39%) on average. Most of the references rest on desorption peaks with an assumed prefactor, and are uncertain by about 15%. The largest misses, on diamond, are each for one mechanism. RPBE has no dispersion term, so can put a state that dispersion binds, as it does a large adsorbed molecule, far too high. The methods' agreement is therefore also counted without it."], "members": [{"member": "at two neighbouring rebonded atoms at a step's foot (Ge–H and Ge–H)", "note": "Its own record lists a doubt.", "r²SCAN+rVV10": 1.67, "HSE06-D3(BJ)": 1.68, "rev-vdW-DF2": 1.32, "RPBE": 1.37}, {"member": "at two neighbouring rebonded atoms at a step's foot (Si–H and Ge–H)", "r²SCAN+rVV10": 2.0, "HSE06-D3(BJ)": 2.0, "rev-vdW-DF2": 1.69, "RPBE": 1.74}, {"member": "at two neighbouring rebonded atoms at a step's foot (Si–H and Si–H)", "r²SCAN+rVV10": 2.35, "HSE06-D3(BJ)": 2.32, "rev-vdW-DF2": 2.11, "RPBE": 2.15}], "agreement": {"margin": 0.03, "all methods but RPBE": {"on_each_member's_sign": {"agree": 3, "disagree": 0}, "on_each_pair's_order": {"agree": 3, "disagree": 0}}, "all methods": {"on_each_member's_sign": {"agree": 3, "disagree": 0}, "on_each_pair's_order": {"agree": 3, "disagree": 0}}, "HSE06-D3(BJ) against r²SCAN+rVV10": {"on_each_member's_sign": {"agree": 3, "disagree": 0}, "on_each_pair's_order": {"agree": 3, "disagree": 0}, "mean_difference": -0.00667, "mean_absolute_difference_as_percent_of_the_mean_size": 0.7, "mean_absolute_difference_in_changes_between_members_as_percent_of_their_mean_size": 5.9}, "rev-vdW-DF2 against r²SCAN+rVV10": {"on_each_member's_sign": {"agree": 3, "disagree": 0}, "on_each_pair's_order": {"agree": 3, "disagree": 0}, "mean_difference": -0.3, "mean_absolute_difference_as_percent_of_the_mean_size": 15.0, "mean_absolute_difference_in_changes_between_members_as_percent_of_their_mean_size": 16.2}, "RPBE against r²SCAN+rVV10": {"on_each_member's_sign": {"agree": 3, "disagree": 0}, "on_each_pair's_order": {"agree": 3, "disagree": 0}, "mean_difference": -0.253, "mean_absolute_difference_as_percent_of_the_mean_size": 12.6, "mean_absolute_difference_in_changes_between_members_as_percent_of_their_mean_size": 14.7}}}, {"quantity": "the largest rise on the whole way from the reactants to the products, any desorption included, in eV", "methods_and_checks": ["Plane-wave PAW DFT on slabs in the DFT code, with no zero-point terms. A learned potential proposed the structures, r²SCAN+rVV10 converged them, and any other method is a single point on those. This sort of step missed our check against measurements. Against 6 measured barriers to the desorption of H₂ from Si, Ge and diamond, and of HCl and HBr from Ge, with zero-point terms added and the lowest of our mechanisms for each, r²SCAN+rVV10 was off by 0.33 eV on average (15% of their mean size), and too high in 4. On the same structures the error was 0.34 eV (15%) in HSE06-D3(BJ), 0.43 eV (19%) in rev-vdW-DF2, 0.49 eV (21%) in RPBE. Of 8 differences over 0.3 eV between those cases, r²SCAN+rVV10 had the right sign in 8, and was off by 0.63 eV (39%) on average. Most of the references rest on desorption peaks with an assumed prefactor, and are uncertain by about 15%. The largest misses, on diamond, are each for one mechanism. RPBE has no dispersion term, so can put a state that dispersion binds, as it does a large adsorbed molecule, far too high. The methods' agreement is therefore also counted without it."], "members": [{"member": "at two neighbouring rebonded atoms at a step's foot (Ge–H and Ge–H)", "note": "Its own record lists a doubt.", "r²SCAN+rVV10": 1.7, "HSE06-D3(BJ)": 1.74, "rev-vdW-DF2": 1.51, "RPBE": 1.38}, {"member": "at two neighbouring rebonded atoms at a step's foot (Si–H and Ge–H)", "r²SCAN+rVV10": 2.02, "HSE06-D3(BJ)": 2.05, "rev-vdW-DF2": 1.89, "RPBE": 1.74}, {"member": "at two neighbouring rebonded atoms at a step's foot (Si–H and Si–H)", "r²SCAN+rVV10": 2.35, "HSE06-D3(BJ)": 2.37, "rev-vdW-DF2": 2.28, "RPBE": 2.15}], "agreement": {"margin": 0.03, "all methods but RPBE": {"on_each_member's_sign": {"agree": 3, "disagree": 0}, "on_each_pair's_order": {"agree": 3, "disagree": 0}}, "all methods": {"on_each_member's_sign": {"agree": 3, "disagree": 0}, "on_each_pair's_order": {"agree": 3, "disagree": 0}}, "HSE06-D3(BJ) against r²SCAN+rVV10": {"on_each_member's_sign": {"agree": 3, "disagree": 0}, "on_each_pair's_order": {"agree": 3, "disagree": 0}, "mean_difference": 0.03, "mean_absolute_difference_as_percent_of_the_mean_size": 1.5, "mean_absolute_difference_in_changes_between_members_as_percent_of_their_mean_size": 3.1}, "rev-vdW-DF2 against r²SCAN+rVV10": {"on_each_member's_sign": {"agree": 3, "disagree": 0}, "on_each_pair's_order": {"agree": 3, "disagree": 0}, "mean_difference": -0.13, "mean_absolute_difference_as_percent_of_the_mean_size": 6.4, "mean_absolute_difference_in_changes_between_members_as_percent_of_their_mean_size": 18.5}, "RPBE against r²SCAN+rVV10": {"on_each_member's_sign": {"agree": 3, "disagree": 0}, "on_each_pair's_order": {"agree": 3, "disagree": 0}, "mean_difference": -0.267, "mean_absolute_difference_as_percent_of_the_mean_size": 13.2, "mean_absolute_difference_in_changes_between_members_as_percent_of_their_mean_size": 18.5}}}, {"quantity": "the reaction energy, in eV", "methods_and_checks": ["Plane-wave PAW DFT on slabs in the DFT code, with no zero-point terms. A learned potential proposed the structures, r²SCAN+rVV10 converged them, and any other method is a single point on those. This sort of step missed our check against measurements. Against 6 measured barriers to the desorption of H₂ from Si, Ge and diamond, and of HCl and HBr from Ge, with zero-point terms added and the lowest of our mechanisms for each, r²SCAN+rVV10 was off by 0.33 eV on average (15% of their mean size), and too high in 4. On the same structures the error was 0.34 eV (15%) in HSE06-D3(BJ), 0.43 eV (19%) in rev-vdW-DF2, 0.49 eV (21%) in RPBE. Of 8 differences over 0.3 eV between those cases, r²SCAN+rVV10 had the right sign in 8, and was off by 0.63 eV (39%) on average. Most of the references rest on desorption peaks with an assumed prefactor, and are uncertain by about 15%. The largest misses, on diamond, are each for one mechanism. RPBE has no dispersion term, so can put a state that dispersion binds, as it does a large adsorbed molecule, far too high. The methods' agreement is therefore also counted without it."], "members": [{"member": "at two neighbouring rebonded atoms at a step's foot (Ge–H and Ge–H)", "note": "Its own record lists a doubt.", "r²SCAN+rVV10": 1.7, "HSE06-D3(BJ)": 1.74, "rev-vdW-DF2": 1.51, "RPBE": 1.36}, {"member": "at two neighbouring rebonded atoms at a step's foot (Si–H and Ge–H)", "r²SCAN+rVV10": 2.02, "HSE06-D3(BJ)": 2.05, "rev-vdW-DF2": 1.89, "RPBE": 1.73}, {"member": "at two neighbouring rebonded atoms at a step's foot (Si–H and Si–H)", "r²SCAN+rVV10": 2.35, "HSE06-D3(BJ)": 2.37, "rev-vdW-DF2": 2.28, "RPBE": 2.12}], "agreement": {"margin": 0.03, "all methods but RPBE": {"on_each_member's_sign": {"agree": 3, "disagree": 0}, "on_each_pair's_order": {"agree": 3, "disagree": 0}}, "all methods": {"on_each_member's_sign": {"agree": 3, "disagree": 0}, "on_each_pair's_order": {"agree": 3, "disagree": 0}}, "HSE06-D3(BJ) against r²SCAN+rVV10": {"on_each_member's_sign": {"agree": 3, "disagree": 0}, "on_each_pair's_order": {"agree": 3, "disagree": 0}, "mean_difference": 0.03, "mean_absolute_difference_as_percent_of_the_mean_size": 1.5, "mean_absolute_difference_in_changes_between_members_as_percent_of_their_mean_size": 3.1}, "rev-vdW-DF2 against r²SCAN+rVV10": {"on_each_member's_sign": {"agree": 3, "disagree": 0}, "on_each_pair's_order": {"agree": 3, "disagree": 0}, "mean_difference": -0.13, "mean_absolute_difference_as_percent_of_the_mean_size": 6.4, "mean_absolute_difference_in_changes_between_members_as_percent_of_their_mean_size": 18.5}, "RPBE against r²SCAN+rVV10": {"on_each_member's_sign": {"agree": 3, "disagree": 0}, "on_each_pair's_order": {"agree": 3, "disagree": 0}, "mean_difference": -0.287, "mean_absolute_difference_as_percent_of_the_mean_size": 14.2, "mean_absolute_difference_in_changes_between_members_as_percent_of_their_mean_size": 16.9}}}]}